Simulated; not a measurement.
{"formula": "CsMg4Mn6O15", "space_group": "Im-3m", "property": "magnetic ordering temperature, exchange couplings and magnons", "method": {"name": "r²SCAN linear response, with a classical Monte Carlo", "program": "The DFT code and UppASD 6.0.2"}, "notes": ["The spins are turned slightly, with all the electrons free to relax, and the energy is mapped on E = −Σ J e·e over pairs of unit vectors, so a positive J favours parallel spins.", "The magnons are from linear spin-wave theory without anisotropy.", "The response leaves out the U with which the crystal was relaxed.", "The Curie–Weiss temperature is much rougher than an ordering temperature, and can have the wrong sign where couplings compete.", "A coupling's neighbours are the number of such pairs that an atom of its first site has, on average.", "An element's sites are numbered as they come in the structure.", "The remaining notes are on the crystal's structure and ground state.", "r²SCAN+U can choose the wrong magnetic order, or give one to a crystal that really has none."], "caution": "The crystal's structure or ground state is in some doubt; see the notes after the results.", "structure": {"cell": {"a": 8.319}, "sites": [["Cs", "2a", 0, 0, 0], ["Mg", "8c", 0.25, 0.25, 0.25], ["Mn", "12d", 0.25, 0, 0.5], ["O", "6b", 0, 0.5, 0.5], ["O", "24h", 0, 0.2707, 0.2707]], "relaxed_in": "r²SCAN+U (U = 1.7 eV on Mn)", "starting_structure": "a calculated one from the Materials Cloud three-dimensional crystals database, as copied in the data set Massive Atomic Diversity"}, "values": {"curie_temperature_K": 353, "mean_field_temperature_K": 605, "curie_weiss_temperature_K": 605, "model_keeps_the_order": true, "magnon_bandwidth_meV": 156, "spin_wave_stiffness_meV_Å2": 213, "exchange_stiffness_pJ_per_m": 6.2, "mean_spins_with_what_they_induce_μB": {"Mn": 3.5}, "chief_couplings": [{"pair": "Mn–Mn", "distance_Å": 2.94, "neighbours": 4, "J_meV": 10.8}, {"pair": "Mn–Mn", "distance_Å": 4.16, "neighbours": 2, "J_meV": 57.5}, {"pair": "Mn–Mn", "distance_Å": 5.88, "neighbours": 4, "J_meV": -0.38}]}, "ground_state": {"method": "r²SCAN+U", "program": "dft", "energy_above_hull_meV_per_atom": 0, "magnetic_order": "ferromagnetic"}, "notes_on_the_results": {"notes": ["In this calculation it is an insulator, with a gap of 0.30 eV. That is judged on a k-mesh, between whose points so narrow a gap may close. The moment on O1 (0.12 μB) counts as induced, and not as a spin. Induced moments are by Hirshfeld's partitioning.", "All of one atom's couplings add up to: Mn +156 meV. The model fades them out between 7 and 14 Å, and each sum is of the faded ones, though the chief couplings are given whole.", "In the model this order is stable against every small turn, so no spiral, canting or other order lies lower.", "The response is on a k-mesh of 125 points, with a smearing of 0.05 eV.", "The remaining notes are on the crystal's structure and ground state.", "The crystal comes out as a metal with its U, which suits insulators: a U favours moments, and an order of charges or orbitals that would open a gap can be missed."]}, "run_times": {"this_property": ["r²SCAN single point (26 atoms, 4×4×4 k-mesh, spin-polarised, light settings): 22 s on 4 vCPUs (AMD EPYC).", "r²SCAN single point with exchange couplings (26 atoms, 5×5×5 k-mesh, spin-polarised): 7.3 min on 16 vCPUs (Intel Xeon).", "UppASD, classical Heisenberg Monte Carlo temperature scan with the model's ground state and spin waves (6 spins and 726 couplings per cell, supercells of some thousands of spins): 2.1 min on 2 vCPUs (AMD EPYC).", "Together these used 2.0 vCPU-hours."]}}